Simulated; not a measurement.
{"formula": "Cu4Ge3SiO12", "space_group": "Pmm2", "property": "electronic permittivity and Born charges", "method": {"name": "HSE06 perturbation theory, with the ions held, on the structure from r²SCAN+rVV10, in its magnetic order", "program": "dft", "known_error": "In our tests of HSE06 on 15 magnetic insulators, beside four in which it gave no value or didn't finish, the electronic permittivity was typically 6% from the measured one, and no crystal's mean error was much over 10%, except in two compounds of Eu, whose values were 20 and 51% too high, but no tested crystal was made of layers or chains."}, "notes": ["The indices and the reflectance, at normal incidence, hold well below the gap and above the vibrations, and the polarisability is by Clausius and Mossotti's relation. A single permittivity is a mean over directions, and the single index and the reflectance follow from the mean electronic permittivity. The principal indices are listed lowest first, and the birefringence is their spread.", "Tensors have x along a and y in the plane of a and b, and a Born tensor is that of the atom at its site's listed position, with a row for each direction of the field. An element's sites are numbered in the structure's order.", "The structure's stability wasn't tested in HSE06.", "The remaining notes are on the crystal's structure and ground state.", "Without a U, the gap in r²SCAN+rVV10 of a compound with moments on an open d shell can be several times too narrow.", "r²SCAN+rVV10 can choose the wrong magnetic order, or give one to a crystal that really has none."], "caution": "Some of these results are doubtful; see the notes after them.", "values": {"electronic_permittivity": 3.37, "refractive_index": 1.84, "principal_refractive_indices": [1.789, 1.789, 1.93], "birefringence": 0.141, "reflectance_below_the_gap": 0.087, "electronic_polarisability_Å3_per_formula_unit": 24.4, "electronic_permittivity_tensor": [[3.72, 0, 0], [0, 3.2, 0], [0, 0, 3.2]], "born_charges_e": [{"site": "Cu1", "mean": 1.94, "tensor": [[2.42, 0, 0], [0, 1.49, -0.51], [0, -0.04, 1.93]]}, {"site": "Cu2", "mean": 1.96, "tensor": [[2.42, 0, 0], [0, 1.58, 0.52], [0, 0.11, 1.87]]}, {"site": "Ge1", "mean": 3.32, "tensor": [[3.6, 0, 0], [0, 3.48, 0], [0, 0, 2.88]]}, {"site": "Ge2", "mean": 3.32, "tensor": [[3.6, 0, 0], [0, 3.48, 0.02], [0, 0.01, 2.88]]}, {"site": "Si", "mean": 3.47, "tensor": [[3.59, 0, 0], [0, 3.97, 0], [0, 0, 2.83]]}, {"site": "O1", "mean": -1.84, "tensor": [[-2.5, 0, 0], [0, -1.37, 0], [0, 0, -1.66]]}, {"site": "O2", "mean": -1.89, "tensor": [[-2.57, 0, 0], [0, -1.5, 0], [0, 0, -1.61]]}, {"site": "O3", "mean": -1.84, "tensor": [[-2.5, 0, 0], [0, -1.37, 0], [0, 0.01, -1.66]]}, {"site": "O4", "mean": -1.71, "tensor": [[-1.76, 0, 0], [0, -1.8, 0.7], [0, 0.4, -1.58]]}, {"site": "O5", "mean": -1.71, "tensor": [[-1.76, 0, 0], [0, -1.81, 0.7], [0, 0.39, -1.57]]}, {"site": "O6", "mean": -1.71, "tensor": [[-1.77, 0, 0], [0, -1.8, -0.68], [0, -0.42, -1.55]]}, {"site": "O7", "mean": -1.77, "tensor": [[-1.72, 0, 0], [0, -2.06, -0.79], [0, -0.49, -1.54]]}]}, "structure": {"cell": {"a": 2.917, "b": 16.569, "c": 4.795}, "sites": [["Cu", "2g", 0, 0.1254, 0], ["Cu", "2g", 0, 0.3768, 0.0041], ["Ge", "1c", 0.5, 0, 0.4341], ["Ge", "2h", 0.5, 0.2514, 0.5687], ["Si", "1d", 0.5, 0.5, 0.4133], ["O", "1a", 0, 0, 0.6448], ["O", "1b", 0, 0.5, 0.5857], ["O", "2g", 0, 0.252, 0.3577], ["O", "2h", 0.5, 0.0858, 0.2228], ["O", "2h", 0.5, 0.165, 0.777], ["O", "2h", 0.5, 0.3365, 0.7823], ["O", "2h", 0.5, 0.4193, 0.2214]], "relaxed_in": "r²SCAN+rVV10", "starting_structure": "a calculated one from the Materials Project"}, "ground_state": {"method": "r²SCAN+rVV10", "program": "dft", "energy_above_hull_meV_per_atom": 64, "magnetic_order": "antiferromagnetic"}, "notes_on_the_results": {"notes": ["Those differ slightly, which adds to the error of any difference between the runs, and can by itself fail a check.", "The field's k-mesh was a little too coarse. So HSE06's response is corrected by half of the change that PBEsol+U shows from that mesh to a converged one, since HSE06's electronic permittivity changed by about that share in our tests. Uncorrected, the mean electronic permittivity is 3.37.", "Light that passes straight through the layers has indices of 1.789 and 1.930, which differ by 0.141."]}, "run_times": {"this_property": ["HSE06 single point (40 atoms, 12 k-points, spin-polarised): 92 s on 16 vCPUs (Intel Xeon).", "HSE06 DFPT permittivity and Born charges with their ground state (40 atoms, 12 k-points, spin-polarised): 54 min on 32 vCPUs (Intel Xeon).", "PBEsol+U single point, 2 runs (40 atoms, 24 k-points, spin-polarised): 57 to 63 s each on 4 vCPUs (Intel Xeon).", "PBEsol+U single point (40 atoms, 100 k-points, spin-polarised): 47 s on 16 vCPUs (Intel Xeon).", "PBEsol+U search for the lowest filling of the orbitals (40 atoms, 9 k-points, spin-polarised, light settings): 1.9 min on 4 vCPUs (Intel Xeon).", "PBEsol+U single point with band energies, 4 runs (40 atoms, 100 k-points, spin-polarised): from 35 s (bands at 10 k-points) to 2.1 min (bands at 43 k-points) on 16 vCPUs (Intel Xeon), summing to 5.7 min.", "PBEsol+U DFPT permittivity and Born charges with their ground state (40 atoms, 12 k-points, spin-polarised): 7.0 min on 16 vCPUs (Intel Xeon).", "PBEsol+U DFPT permittivity and Born charges with their ground state (40 atoms, 40 k-points, further k-points of its own for the field's response, spin-polarised): 2.6 min on 16 vCPUs (Intel Xeon).", "Together these used 34 vCPU-hours."]}}